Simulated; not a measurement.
{"material": "amorphous Nb₀.₇La₀.₃O₂.₂ on AlGaAs₂", "family": "amorphous insulators on silicon, germanium and other cubic channels", "design": {"channel": "AlGaAs2", "host": "Nb", "guest": "La", "share": 0.3, "nitrogen": 0}, "what": "band alignment of amorphous Nb₀.₇La₀.₃O₂.₂ and AlGaAs₂(001), as the mean of 10 stacks", "method": "A stack is periodic, with two abrupt interfaces on AlGaAs₂(001), and has no native oxide, interlayer or hydrogen. No fixed charge is added. Both of the channel's faces end in Al and Ga. The insulator has just enough extra anions to take the electrons of the faces' cut bonds. The channel is an unstrained, ordered cell of eight atoms, and not a random alloy. The insulator was melted and quenched between the faces by the learned potential PET-MAD, with every mass set to 25 u, under restraints that keep the channel whole, its back bonds free of anions, the anions apart and the film unpolarised. Then r²SCAN relaxed it for up to about eight steps at one k-point, with the channel's inner planes held, and lined up the two sides by the potentials at their atoms. The insulator's edges are medians over 6 cells of the glass alone, which PET-MAD quenched and r²SCAN relaxed. They are from PBE0 with 1/ε∞ of exact exchange, in one snapshot of PET-MAD's zero-point and 300 K vibrations. The channel's edges are HSE06's at r²SCAN's lattice, with the valence edge raised as spin–orbit coupling raises r²SCAN's. The code is our DFT code, but for the channel's lattice and spin–orbit shift and the glass's ε∞, which are VASP's. VASP is version 6.6.1, in our patched build r9 for the channel, and our patched build r10 for the permittivity. Stacks and cells of the glass are tested by their structures, with limits of our own, and those that fail are left out of the means. A stack fails if no chain of bonds leads through its insulator, if it holds a molecule of N₂, or if it partly crystallised. A cell of the glass fails for either of the last two reasons, and also counts as partly crystallised if neighbouring cations' bond-order vectors q₆ overlap by over 0.5 on average. One with a bond between two anions is also run in r²SCAN on 2×2×2 k-points, and fails unless it has a gap of at least 0.5 eV there. Any that fail several tests are counted under only one. The method's own check against measurements was made without these tests. In 3 of the 6 cells of the glass that count, the conduction edge passes over a different number of empty levels in the snapshot than at rest, so its shift with the vibrations is partly a change of level. PET-MAD gives forces in two ways, as the gradient of its energy and by a quicker direct prediction, which needn't agree with it. The glass alone was quenched with the gradient. The stacks, and the glasses in the method's own check against measurements, were quenched with the direct forces. On average, the middles of the stacks' films are 80% as dense as the glass. The optical permittivity is from r²SCAN in VASP.", "check_against_measurements": {"summary": "This method failed its check, against internal photoemission from one group on 12 channels and photoemission from seven groups on silicon. Between channels, a change in the insulator's conduction edge over the channel's valence edge was 0.68 eV off (root mean square), where 0.5 was allowed and predicting no change gives 0.70. A change of insulator was 0.69 eV off for electrons, against 0.64, and 0.87 for holes, against 0.92. Without silica, both were about twice as far off as predicting no change. Against internal photoemission, the conduction edges of insulators other than silica lay 0.5 eV too low on silicon, on average, and 0.5 eV too high on germanium. Barriers for holes were 0.7 eV too high on average, and Al₂O₃'s and HfO₂'s on silicon 0.9 to 2.3 eV too high. Nine of the alloy channels weren't compared, SiGe among them. The channel's gap, which the barrier for electrons subtracts, is unchecked, as are the density, the permittivity and the bonds.", "properties": {}}, "caveats": ["The potential feels no long-range field, and it sets where the ions near the interface end up, and so the interface's dipole. Melting eight pairs again in r²SCAN moved their mean barriers by up to 0.7 eV, and the standard errors leave that out.", "A stack has a gap if r²SCAN gives it over 0.3 eV at its one k-point. The others are averaged in, and the mean is unsound if they are the majority.", "By our own rule, a cell is partly crystallised if its cations' strongest Bragg peak is over half a perfect crystal's. Glassy ones have 0.15 to 0.4 of it, and some lie between.", "The hybrid's gaps of these glasses can miss those of real films by about 2 eV either way. Silica's is 9.9 eV against a measured 8.9 (Afanas'ev and Stesmans, 2000)."], "percent_of_stacks_with_a_gap": 100.0, "channel_gap_ev": 1.736, "values": {"electron_barrier_ev": 0.175, "hole_barrier_ev": 3.178, "insulator_gap_ev": 5.088, "density_g_cm3": 4.814, "optical_permittivity": 4.197}, "standard_errors_of_sampling": {"electron_barrier_ev": 0.151, "hole_barrier_ev": 0.118, "insulator_gap_ev": 0.158, "density_g_cm3": 0.08, "optical_permittivity": 0.068}, "standard_deviation_between_stacks_ev": 0.302, "with_the_glass_edges_from": {"r2scan": {"electron_barrier_ev": -0.43, "hole_barrier_ev": 2.361}, "hse06": {"electron_barrier_ev": -0.07, "hole_barrier_ev": 3.04}, "dielectric_dependent_pbe0_at_rest": {"electron_barrier_ev": 0.243, "hole_barrier_ev": 3.374}}, "tests_of_the_structures": {"stacks": {"calculated": 10, "passed": 10}, "cells_of_the_glass": {"calculated": 6, "passed": 6}}, "definitions": "The barrier for holes is the channel's valence edge less the insulator's, and that for electrons is the insulator's conduction edge less the channel's. By our own rule, the glass's valence edge passes over one filled level for every 20 anions, which in oxides usually puts it 0.2 to 0.7 eV under the highest, and with nitrogen can put it further. Its conduction edge passes over up to as many empty levels that are spread over fewer than ten atoms.", "run_times": ["r²SCAN and HSE06 on the channel's crystal in our DFT code (8 atoms): 41 s on 16 vCPUs (AMD EPYC).", "melt and quench of the insulator on the channel with PET-MAD, 10 runs (228 atoms): 443 to 1,061 s each on 16 vCPUs (AMD EPYC, Intel Xeon).", "r²SCAN relaxation of the stack in our DFT code, 10 runs (228 atoms): 332 to 730 s each on 16 vCPUs (Intel Xeon).", "melt, quench and vibrations of the glass with PET-MAD, on its energy's gradient, 6 runs (96 atoms): 3,297 to 3,760 s each on 4 vCPUs (AMD EPYC).", "r²SCAN relaxation of the glass in our DFT code, 6 runs (96 atoms): 187 to 594 s each on 16 vCPUs (AMD EPYC).", "levels of the glass in our DFT code, once with HSE06 and twice with dielectric-dependent PBE0, 6 runs (96 atoms): 246 to 633 s each on 16 vCPUs (AMD EPYC, Intel Xeon)."]}